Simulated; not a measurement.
{"formula": "K3Pd2O4", "space_group": "Cmcm", "property": "magnetic ordering temperature, exchange couplings and magnons", "method": {"name": "r²SCAN linear response, with a classical Monte Carlo", "program": "The DFT code and UppASD 6.0.2"}, "notes": ["These values belong to the calculated collinear order, which may well not be the real one, and another order would have others.", "The spins are turned slightly, with all the electrons free to relax, and the energy is mapped on E = −Σ J e·e over pairs of unit vectors, so a positive J favours parallel spins.", "The Curie–Weiss temperature is much rougher than an ordering temperature, and can have the wrong sign where couplings compete.", "A coupling's neighbours are the number of such pairs that an atom of its first site has, on average.", "An element's sites are numbered as they come in the structure.", "The remaining notes are on the crystal's structure and ground state.", "Without a U, r²SCAN can turn an insulating oxide or halide with moments into a metal.", "r²SCAN can give a metal moments that are too large, or that the real one lacks, and can choose the wrong order."], "caution": "Some of these results are doubtful; see the notes after them.", "values": {"curie_temperature_K": 40, "mean_field_temperature_K": 177, "curie_weiss_temperature_K": 161, "model_keeps_the_order": true, "magnon_bandwidth_meV": 367, "spin_wave_stiffness_meV_Å2": 107, "exchange_stiffness_pJ_per_m": 0.27, "mean_spins_with_what_they_induce_μB": {"Pd1": 0.58, "Pd2": 0.42}, "chief_couplings": [{"pair": "Pd1–Pd2", "distance_Å": 2.91, "neighbours": 2, "J_meV": 23.3}, {"pair": "Pd1–Pd2", "distance_Å": 5.68, "neighbours": 4, "J_meV": 0.1}, {"pair": "Pd1–Pd2", "distance_Å": 8.5, "neighbours": 2, "J_meV": -1.5}, {"pair": "Pd1–Pd1", "distance_Å": 5.65, "neighbours": 2, "J_meV": -2.9}, {"pair": "Pd2–Pd2", "distance_Å": 5.83, "neighbours": 2, "J_meV": 3.0}]}, "structure": {"cell": {"a": 6.128, "b": 9.184, "c": 11.292}, "sites": [["K", "4c", 0, 0.2856, 0.25], ["K", "8f", 0, 0.3533, 0.5675], ["Pd", "4a", 0, 0, 0], ["Pd", "4c", 0, 0.9211, 0.25], ["O", "16h", 0.2121, 0.0848, 0.6145]], "relaxed_in": "r²SCAN", "starting_structure": "a calculated one from the Materials Project"}, "ground_state": {"method": "r²SCAN", "program": "dft", "energy_above_hull_meV_per_atom": 0, "magnetic_order": "ferromagnetic", "kind_of_order_is_decided_in_this_method": false}, "notes_on_the_results": {"notes": ["No d or f shell in it has a moment of over 0.25 μB, so the model takes the atoms with the largest moments for its spins. Such moments needn't act as rigid spins, so its temperatures may be far off.", "An oxide or a halide without a gap is often a false metal, whose couplings can be far from the real crystal's.", "In this calculation it is a metal. The moment on O (0.13 μB) counts as induced, and not as a spin. Induced moments are by Hirshfeld's partitioning.", "All of one atom's couplings add up to: Pd1 +40.5, Pd2 +50.5 meV. The model fades them out between 12 and 24 Å, and each sum is of the faded ones, though the chief couplings are given whole.", "In the model this order is stable against every small turn, so no spiral, canting or other order lies lower.", "Moments this small change their size as they turn, which the model leaves out, so the temperatures may be wrong by a factor of two or more.", "The magnons are from linear spin-wave theory without anisotropy. Their stiffness is the geometric mean of three principal values that run from 43 to 420 meV Å². The higher magnons would be broadened by the electrons' spin flips. The model holds these small moments at a fixed size, so its magnons may be far off.", "The response is on a k-mesh of 405 points, with a smearing of 0.1 eV.", "A metal's distant couplings converge slowly. In our test on 142 metals of up to 16 atoms, by the force theorem, a k-mesh 1.5 times as fine, with the couplings faded out by 36 Å, changed the mean-field temperature by a median 1%. It changed those stiffnesses and magnon speeds that we would give as values by a median 3%, and one in ten by over 14%, and it reversed the order's stability against small turns in 9 of the metals.", "The remaining notes are on the crystal's structure and ground state.", "The magnetic order is undecided, since the lowest states are too close to rank with confidence."]}, "run_times": {"this_property": ["r²SCAN single point (18 atoms, 75 k-points, spin-polarised, light settings): 22 s on 4 vCPUs (AMD EPYC).", "r²SCAN single point with exchange couplings (18 atoms, 405 k-points, spin-polarised): 8.3 min on 8 vCPUs (Intel Xeon).", "UppASD, classical Heisenberg Monte Carlo temperature scan with the model's ground state and spin waves (4 spins and 1,470 couplings per cell, supercells of some thousands of spins): 6.5 min on 2 vCPUs (AMD EPYC).", "Together these used 81 vCPU-minutes."]}}